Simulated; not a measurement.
{"formula": "YIrIn4", "space_group": "Cmcm", "property": "Mössbauer parameters", "of": {"nucleus": "193Ir"}, "method": {"name": "r²SCAN", "program": "dft", "known_error": "These runs use's own PAW data, which differ from the ground state's."}, "notes": ["Spin–orbit coupling is left out, which can move the gradients at and beside Ir and In. In our tests it moved some heavy elements' by next to nothing, and Bi's in Bi₂Se₃ by over half."], "structure": {"cell": {"a": 4.383, "b": 16.41, "c": 7.625}, "sites": [["Y", "4c", 0, 0.367, 0.25], ["Ir", "4c", 0, 0.7298, 0.25], ["In", "4a", 0, 0, 0], ["In", "4c", 0, 0.5654, 0.25], ["In", "8f", 0, 0.1826, 0.0493]], "relaxed_in": "r²SCAN", "starting_structure": "a guess, made by putting other elements into a known structure and scaling its cell"}, "values": {"sites": {"Ir": {"isomer_shift_mm_per_s": -0.03, "quadrupole_splitting_mm_per_s": 1.45, "Vzz_1e21_V_per_m2": 9.29, "asymmetry": 0.23, "Vzz_axis": "along c"}}}, "ground_state": {"method": "r²SCAN", "program": "dft", "energy_above_hull_meV_per_atom": 33, "magnetic_order": "none"}, "notes_on_the_results": {"notes": ["The parameters are for atoms at rest. Velocities are for the γ ray of 73 keV. The splitting has the sign of eQVzz, for the ground level's tabulated quadrupole moment Q of +751 mb (Stone, IAEA, INDC(NDS)-0833, 2021).", "By Löwdin's projections in the DFT code, Ir's d orbitals hold 8.23 electrons, and dxy + dx²−y² − (dxz + dyz)/2 − dz² is 0.00, with z along the axis of Vzz. These counts move charge from anions to cations, so they compare only between sites with like neighbours, and to about 0.03 electron. A positive imbalance makes Vzz more positive, but uneven p orbitals, which aren't counted, often outweigh it.", "The isomer shift is against Ir metal, from the density at the nucleus by a straight line that is fitted to the measured shifts of 7 sites. So few sites make the known error itself unsure, and five of them are complex ions, which we calculated in salts of our own choice."]}, "run_times": {"this_property": ["r²SCAN single point with electric field gradients (12 atoms, 756 k-points): 2.5 min on 4 vCPUs (Intel Xeon).", "r²SCAN single point with electric field gradients on a coarser k-mesh as a check (12 atoms, 360 k-points): 51 s on 4 vCPUs (Intel Xeon).", "r²SCAN single point (12 atoms, 360 k-points): 25 s on 16 vCPUs (Intel Xeon).", "Together these used 20 vCPU-minutes."]}}